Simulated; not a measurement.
{"formula": "MgPd4Sn3", "space_group": "I4/mmm", "property": "orbital make-up of the electronic states", "method": {"name": "r²SCAN, with Löwdin's projections of the states", "program": "our DFT code", "known_error": "In our tests on 61 crystals, our DFT code and VASP agreed within 0.05 eV on a centre and 1 point on a share nine times in ten, but another choice of orbitals often changes a share by 10 to 60% of itself, and typically moves a centre by 0.1 eV, or by 0.3 for an early metal's d and 0.7 for a metal's p."}, "notes": ["Our DFT code projects the states on free atoms' orbitals, made orthogonal by Löwdin's method, and our own script averages over energy, so counts and shares are approximate.", "A shell's centre is the mean energy of the middle 80% of its filled states, over all its element's atoms, and its marks are the means around their 10% and 90% points. Its count includes its share of the bonds, so a formally empty shell has one too.", "Energies are from the Fermi level, and states are counted down to −12 eV, or −17 for Sn 5s and Sn 5p. A shell may have gaps between its marks, so its centre is a mean and needn't be a level. Weight in a distant band can pull a mark far out, and the centre too.", "Densities of states are of both spins, and are converged to about 5%, except beside narrow peaks and in dips. Those at the Fermi level are averaged over about 0.1 eV, so beside a steep edge they take in its tail.", "The rest of the states lies in shells that aren't named, such as most elements' outer s, or in no orbital, as between the atoms. Most metals' empty p shells aren't projected on, so their neighbours' counts and shares take in part of that weight.", "These states are calculated without spin–orbit coupling, which would split Sn 5p."], "structure": {"cell": {"a": 4.626, "c": 13.143}, "sites": [["Mg", "2a", 0, 0, 0], ["Pd", "8g", 0, 0.5, 0.1187], ["Sn", "2b", 0, 0, 0.5], ["Sn", "4e", 0, 0, 0.2457]], "relaxed_in": "r²SCAN", "starting_structure": "a calculated one from the Alexandria database"}, "values": {"filled_shells": {"Pd 4d": {"electrons_per_atom": 9.5, "centre_eV": -3.42, "lower_mark_eV": -5.0, "upper_mark_eV": -1.9}, "Sn 5s": {"electrons_per_atom": 1.4, "centre_eV": -7.8, "lower_mark_eV": -10.3, "upper_mark_eV": -1.3}, "Sn 5p": {"electrons_per_atom": 2.7, "centre_eV": -3.94, "lower_mark_eV": -7.2, "upper_mark_eV": -0.7}}, "states_at_the_fermi_level_per_eV_per_atom": 0.34, "mean_states_per_eV_per_atom_in_ranges_from_the_fermi_level": {"−1.5 to 0 eV": 0.5, "−0.3 to 0 eV": 0.35, "0 to 0.3 eV": 0.28, "0 to 1.5 eV": 0.29}, "shares_at_the_fermi_level_percent": {"Sn 5p": 43, "Pd 4d": 27, "Sn 5s": 15, "the rest": 15}, "states_at_the_fermi_level_per_eV_per_atom_of_its_element": {"Pd 4d": 0.18, "Sn 5s": 0.13, "Sn 5p": 0.39}}, "ground_state": {"method": "r²SCAN", "program": "our DFT code", "energy_above_hull_meV_per_atom": 93, "magnetic_order": "none"}, "notes_on_the_results": {"notes": ["Within 1.5 eV of the Fermi level the density of states, per eV and atom and averaged over about 0.1 eV, is highest (0.81) at −1.30 eV. It stays above half of that from −1.63 to −0.73 eV, which reaches beyond those 1.5 eV. Within 1.5 eV of the Fermi level it is lowest (0.20) at the upper end of that range."]}, "run_times": {"this_property": ["Our DFT code, r²SCAN single point with density of states (8 atoms, 8×8×8 k-mesh, 15×15×15 k-mesh for the density of states): 21 s on 16 vCPUs (Intel Xeon)."]}}